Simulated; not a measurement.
{"formula": "TaFeP2", "space_group": "Pnma", "property": "orbital make-up of the electronic states", "method": {"name": "r²SCAN, with Löwdin's projections of the states", "program": "our DFT code", "known_error": "In our tests on 61 crystals, our DFT code and VASP agreed within 0.05 eV on a centre and 1 point on a share nine times in ten, but another choice of orbitals often changes a share by 10 to 60% of itself, and typically moves a centre by 0.1 eV, or by 0.3 for an early metal's d and 0.7 for a metal's p."}, "notes": ["Our DFT code projects the states on free atoms' orbitals, made orthogonal by Löwdin's method, and our own script averages over energy, so counts and shares are approximate.", "A shell's centre is the mean energy of the middle 80% of its filled states, over all its element's atoms, and its marks are the means around their 10% and 90% points. Its count includes its share of the bonds, so a formally empty shell has one too.", "Energies are from the Fermi level, and states are counted down to −12 eV, or −17 for Ta 5d and P 3p. A shell may have gaps between its marks, so its centre is a mean and needn't be a level. Weight in a distant band can pull a mark far out, and the centre too.", "Densities of states are of both spins, and are converged to about 5%, except beside narrow peaks and in dips. Those at the Fermi level are averaged over about 0.1 eV, so beside a steep edge they take in its tail.", "The rest of the states lies in shells that aren't named, such as most elements' outer s, or in no orbital, as between the atoms. Most metals' empty p shells aren't projected on, so their neighbours' counts and shares take in part of that weight.", "These states are calculated without spin–orbit coupling, which would split Ta 5d.", "The remaining notes are on the crystal's structure and ground state.", "r²SCAN puts the magnetic metals Cr, Fe and Co too low in energy beside many of their compounds, so one that has been made can seem unstable, most of all where that element is among its competing phases.", "r²SCAN can give a metal moments that are too large, or that the real one lacks, and can choose the wrong order."], "values": {"filled_shells": {"Ta 5d": {"electrons_per_atom": 4.2, "centre_eV": -3.64, "lower_mark_eV": null, "upper_mark_eV": -0.9}, "Fe 3d": {"electrons_per_atom": 6.8, "centre_eV": -2.86, "lower_mark_eV": -5.4, "upper_mark_eV": -0.9}, "P 3p": {"electrons_per_atom": 3.6, "centre_eV": -4.74, "lower_mark_eV": -7.5, "upper_mark_eV": -2.0}}, "states_at_the_fermi_level_per_eV_per_atom": 0.41, "mean_states_per_eV_per_atom_in_ranges_from_the_fermi_level": {"−1.5 to 0 eV": 0.5, "−0.3 to 0 eV": 0.35, "0 to 0.3 eV": 0.53, "0 to 1.5 eV": 0.51}, "shares_at_the_fermi_level_percent": {"Fe 3d": 52, "Ta 5d": 28, "P 3p": 13, "the rest": 7}, "states_at_the_fermi_level_per_eV_per_atom_of_its_element": {"Ta 5d": 0.45, "Fe 3d": 0.85, "P 3p": 0.11}}, "structure": {"cell": {"a": 5.493, "b": 3.29, "c": 12.27}, "sites": [["Ta", "4c", 0.0093, 0.25, 0.1701], ["Fe", "4c", 0.0134, 0.25, 0.4174], ["P", "4c", 0.1471, 0.25, 0.692], ["P", "4c", 0.1954, 0.25, 0.963]], "relaxed_in": "r²SCAN", "starting_structure": "a guess, made by putting other elements into another crystal's structure, and relaxing or resizing it with learned potentials"}, "ground_state": {"method": "r²SCAN", "program": "our DFT code", "energy_above_hull_meV_per_atom": 93, "magnetic_order": "ferromagnetic"}, "notes_on_the_results": {"notes": ["Part of Ta 5d lies far down, among the s bands, which pull its lower mark down to −9.2 eV, so that isn't given as a value.", "Within 1.5 eV of the Fermi level the density of states, per eV and atom and averaged over about 0.1 eV, is highest (0.90) at −1.35 eV. Within 1.5 eV of the Fermi level it is lowest (0.31) at +1.30 eV."]}, "run_times": {"this_property": ["Our DFT code, r²SCAN single point with density of states (16 atoms, 231 k-points, 1,440-point k-mesh for the density of states, spin-polarised): 2.9 min on 16 vCPUs (Intel Xeon)."]}}